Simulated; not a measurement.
{"formula": "Sr2ScO3Br", "space_group": "P4/nmm", "property": "band gap", "method": {"name": "HSE06, without phonons or spin–orbit coupling, but for the values that name the coupling", "program": "dft", "known_error": "In our tests on crystals other than halides to which it gave 4 to 6 eV, HSE06 missed 14 measured band gaps by 0.4 eV on average, nearly always too narrow, and 28 edges of absorption by as much, either way."}, "caution": "The crystal's structure or ground state is in some doubt; see the notes after the results.", "structure": {"origin_choice": 2, "cell": {"a": 4.083, "c": 14.676}, "sites": [["Sr", "2c", 0.25, 0.25, 0.0921], ["Sr", "2c", 0.25, 0.25, 0.3323], ["Sc", "2c", 0.25, 0.25, 0.7953], ["O", "2c", 0.25, 0.25, 0.9293], ["O", "4f", 0.75, 0.25, 0.2264], ["Br", "2c", 0.25, 0.25, 0.5802]], "relaxed_in": "r²SCAN+rVV10", "starting_structure": "a calculated one, made by putting other elements into a structure from the Materials Project or the Crystallography Open Database and relaxing it with the learned potential PET-OMat"}, "values": {"band_gap_eV": 5.54, "gap_type": "indirect", "valence_top_at": "M", "conduction_bottom_at": "Γ", "least_direct_gap_eV": 5.77, "least_direct_gap_at": "Γ", "band_gap_with_spin_orbit_eV": 5.54}, "ground_state": {"method": "r²SCAN+rVV10", "program": "dft", "energy_above_hull_meV_per_atom": 0, "band_gap_eV": 4.59, "magnetic_order": "none"}, "notes_on_the_results": {"notes": ["Spin–orbit coupling doesn't change the gap in r²SCAN on this structure, and so is taken not to change HSE06's.", "The remaining notes are on the crystal's structure and ground state.", "The crystal's strongest bonds, judged by their lengths, formed layers before its relaxation, and now form a three-dimensional network."]}, "run_times": {"this_property": ["HSE06 single point with band energies (14 atoms, 36 k-points, bands at 2 k-points): 10 s on 16 vCPUs (AMD EPYC).", "r²SCAN single point, 2 runs (14 atoms): 5 s (36 k-points) and 11 s (243 k-points) on 4 vCPUs (AMD EPYC).", "r²SCAN single point with band energies, 2 runs (14 atoms, 36 k-points): 8 s (bands at 13 k-points) and 14 s (bands at 43 k-points) on 4 vCPUs.", "r²SCAN+SOC single point with band energies (14 atoms, 36 k-points, with a search for the band edges over many further k-points): 9 s on 16 vCPUs (Intel Xeon).", "Together these used 7.6 vCPU-minutes.", "Of these, the runs added for a study of the band edges with spin–orbit coupling (methods run: r²SCAN, r²SCAN+SOC) used 4.9 vCPU-minutes.", "A calculation may also rest on runs that weren't added for it."]}}